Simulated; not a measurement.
{"formula": "Ca3NiCu", "space_group": "P2_1/m", "property": "plasma frequency and Fermi velocity", "method": {"name": "r²SCAN", "program": "The DFT code and BoltzTraP2 26.3.1", "known_error": "In our tests on 28 metals, its plasma frequencies missed the measured ones by 13% in the median and were mostly too high, most of all in the magnets Fe and FeSn, at 1.7 and 2.6 times the measured."}, "notes": ["BoltzTraP2 interpolated the bands from 2202 irreducible k-points. The sums over the Fermi surface are at 300 K, without spin–orbit coupling. The plasma frequency is Drude's, unscreened. All electrons are taken to have one mean free path λ, which isn't calculated. Correlations that make electrons heavier are left out.", "These are the figures of the magnetic order that is given, and can change much with that order."], "caution": "The crystal's structure or ground state is in some doubt; see the notes after the results.", "structure": {"cell": {"a": 7.924, "b": 4.082, "c": 8.441, "beta": 109.45}, "sites": [["Ca", "2e", 0.092, 0.25, 0.2395], ["Ca", "2e", 0.303, 0.25, 0.923], ["Ca", "2e", 0.6521, 0.25, 0.4103], ["Ni", "2e", 0.0419, 0.25, 0.5601], ["Cu", "2e", 0.6335, 0.25, 0.8012]], "relaxed_in": "r²SCAN", "starting_structure": "a calculated one from the Alexandria database"}, "values": {"plasma_frequency_eV": 2.3, "rms_fermi_velocity_1e5_m_per_s": 2.91, "resistivity_times_mean_free_path_1e-16_ohm_m2": 31.0, "lowest_plasma_frequency_eV": 2.24, "highest_plasma_frequency_eV": 2.35, "resistivity_times_mean_free_path_along_best_axis_1e-16_ohm_m2": 26.0, "resistivity_times_mean_free_path_along_worst_axis_1e-16_ohm_m2": 36.4}, "ground_state": {"method": "r²SCAN", "program": "dft", "energy_above_hull_meV_per_atom": 57, "magnetic_order": "antiferromagnetic", "kind_of_order_is_decided_in_this_method": false}, "notes_on_the_results": {"notes": ["The plasma frequency is 2.35 eV along b, 2.29 at 9° from [10−1] and 2.24 at 12° from [101], with a root mean square of 2.30. On their own k-mesh, these sums have 0.62 states per eV and atom at the Fermi level.", "The resistivity times λ is 26.0 × 10⁻¹⁶ Ω m² along b, 32.3 at 5° from c and 36.4 at 5° from the normal to the bc plane, with a harmonic mean of 31.0.", "The remaining notes are on the crystal's structure and ground state.", "The magnetic order is undecided, since the lowest states are too close to rank with confidence. DFT often gives a metal weak moments that the real one lacks, so this one's may not be real."]}, "run_times": {"this_property": ["r²SCAN single point with band energies, 17 runs (20 atoms, 180 k-points, spin-polarised): from 76 s (bands at 273 k-points) to 3.0 min (bands at 320 k-points) on 16 vCPUs (AMD EPYC), summing to 39 min.", "BoltzTraP2, band interpolation and Boltzmann transport, 5 runs (20 atoms, 20 bands): from 2 s (46 irreducible k-points) to 24 s (2,202 irreducible k-points) on 4 vCPUs (AMD EPYC), summing to 38 s.", "Together these used 10 vCPU-hours."]}}